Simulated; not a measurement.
{"formula": "(NH4)2C2O4·H2O", "space_group": "P2_12_12", "property": "lattice thermal conductivity", "of": {"temperature_K": 600}, "method": {"name": "the phonons' Boltzmann equation with three-phonon, four-phonon and isotope scattering, and wave-like tunnelling between branches, on forces from r²SCAN+rVV10", "program": "The DFT code, phono3py 4.13 and FourPhonon 1.3, with our own scripts for the force constants", "known_error": "In our tests near 300 K, some in PBEsol, crystals that were too anharmonic for this method or had imaginary modes came out at 0.3 to 4 times the measured value."}, "notes": ["An element's sites are numbered in the order in which the structure lists them.", "Wavevectors q are in the reciprocal axes of the conventional cell.", "The remaining notes are on the crystal's structure and ground state.", "In a crystal of molecules, the gap in r²SCAN+rVV10 was typically 35 to 45% narrower than by G₀W₀ in our tests."], "caution": "Some of these results are doubtful; see the notes after them.", "structure": {"cell": {"a": 7.959, "b": 10.313, "c": 3.614}, "sites": [["C", "4c", 0.0939, 0.478, 0.4308], ["H", "4c", 0.0161, 0.7348, 0.761], ["H", "4c", 0.0597, 0.8561, 0.0718], ["H", "4c", 0.0982, 0.02, 0.4806], ["H", "4c", 0.1458, 0.706, 0.1128], ["H", "4c", 0.2066, 0.8064, 0.7661], ["O", "2a", 0, 0, 0.3245], ["O", "4c", 0.1233, 0.3608, 0.5013], ["O", "4c", 0.2028, 0.5623, 0.3571], ["N", "4c", 0.1064, 0.7769, 0.9291]], "relaxed_in": "r²SCAN+rVV10", "starting_structure": "a measured one from the Crystallography Open Database"}, "values": {"conductivity_W_per_m_K": null}, "ground_state": {"method": "r²SCAN+rVV10", "program": "dft", "energy_above_hull_meV_per_atom": 25, "magnetic_order": "none"}, "notes_on_the_results": {"notes": ["The conductivity isn't settled, since the calculation gives its phonons a mean width of 34.3% of their frequencies, counting none as over 100%, which is too wide for the method, whose limit is 8%. That width may be the method's error, since the crystal has stiff bonds, with phonons up to 3416 cm⁻¹, and where such bonds swing, as in a molecular ion, this method can overstate four-phonon scattering. Without four-phonon scattering, whose calculated rates are unsure once they are so high, the mean width would be 5.6%. The fitted force constants give no imaginary phonon.", "Much of the heat would pass by tunnelling between modes, which this method overestimates in a crystal of weakly bound layers, chains or molecules. The solution itself came to 2.65 W/(m K), as a mean over directions. That and the figures below may be far off, and count as no values. In our tests, crystals that were too anharmonic mostly came out at 0.4 to 0.9 times their measured conductivities, but CuI at 4 times. The force constants were fitted to the forces in 70 randomly displaced supercells, with Born charges found by perturbation theory with r²SCAN.", "By direction, the solution came to 2.93 W/(m K) along a, 2.92 along b and 2.10 along c. The lowest isn't settled, since much of it is tunnelling between modes, which this method overestimates across weakly bound layers or chains. The middle principal value, 2.92, may be too high, since 92% of it is tunnelling between modes, which this method overestimates across weakly bound chains or molecules.", "The heat capacity is 3.20 MJ/(m³ K). In displacements as large as classical thermal motion's, the cubic forces are 24% of the harmonic ones. The strongest bonds set that figure, which says little of a loosely held atom. Over all the modes, most of which carry little heat, the phonons' widths are on average 34.3% of their frequencies, and would be 5.6% without four-phonon scattering. Four-phonon collisions make 43% of the scattering of those that carry the heat.", "Half of the heat is carried by phonons below 50 cm⁻¹, and nine tenths below 313, in a spectrum that reaches 3416 and whose widest gap runs from 1790 to 3096. Half is carried by free paths of over 2.8 nm, in modes that hold 0.54% of the heat capacity. Half is carried by phonons that are faster than 2.6 km/s, and half by those that live longer than 1.0 ps. These medians follow whichever modes still carry the heat, so more scattering can raise them.", "By frequency, in steps of 100 cm⁻¹ from zero, the shares of the heat are 75, 7, 8, 2, 1, 0, 0, 1 and 2%, with 4% above 900. By branch, counted from the lowest at each wavevector, the first 6 carry 24, 26, 22, 1, 1 and 0%, and the other 108 together 26%.", "These are the 8 modes with the largest shares of the heat on this mesh of 135 wavevectors, each with its number of equivalent wavevectors, its frequency, speed and lifetime, and their joint share: branch 3 at q = (0, 0, 1/9), ×2, 43 cm⁻¹, 3.9 km/s, 4.6 ps, 11.3%; branch 2 at q = (1/5, 1/3, 1/9), ×8, 53 cm⁻¹, 2.6 km/s, 1.3 ps, 4.2%; branch 2 at q = (0, 1/3, 1/9), ×4, 45 cm⁻¹, 2.9 km/s, 1.8 ps, 4.1%; branch 1 at q = (1/5, 1/3, 1/9), ×8, 40 cm⁻¹, 2.4 km/s, 1.4 ps, 3.9%; branch 1 at q = (0, 1/3, 0), ×2, 31 cm⁻¹, 2.6 km/s, 3.0 ps, 3.8%; branch 3 at q = (1/5, 0, 1/9), ×4, 62 cm⁻¹, 3.5 km/s, 1.2 ps, 3.7%; branch 2 at q = (0, 1/3, 0), ×2, 35 cm⁻¹, 3.1 km/s, 2.1 ps, 3.5%; branch 1 at q = (1/5, 0, 1/9), ×4, 32 cm⁻¹, 2.8 km/s, 1.5 ps, 3.0%. The modes nearest Γ also stand for the longer waves that the mesh misses, so their shares, and those of the lowest frequencies, depend on the mesh. The four-phonon rates are sampled at random, so the lifetime and share of a mode that is scattered mostly that way can be far off.", "It would be 15% higher without four-phonon scattering, the same with one isotope of each element, and the same by relaxation times. Tunnelling between modes gives 90% of it, or 2.4 W/(m K), which is left out of the shares of the heat above. In grains of 100 nm, whose walls scatter every phonon, it is 2.64 W/(m K), or 100% as much. That includes 2.4 W/(m K) of tunnelling, which was calculated again with the walls' scattering added to the modes' widths. Of the heat in those grains, tunnelling aside, half is carried below 53 cm⁻¹ and nine tenths below 324, and the lowest three branches carry 70%. Tunnelling isn't calculated again for the mean values without four-phonon scattering and with one isotope of each element, but is held at 2.4 W/(m K).", "By the fitted force constants, the lowest optical mode at Γ is 66 cm⁻¹, moving the atoms mostly along c, with 73% of its kinetic energy on O (47% on O2 and 23% on O3) and 20% on N; and the lowest mode of the waves that double the cell, at q = (0, 1/2, 0), is 44 cm⁻¹, moving the atoms mostly along c, with 61% of its kinetic energy on O (27% on O3 and 24% on O2), 18% on N and 14% on C. A mode can be low because its atoms are heavy, so these shares needn't show which atom is held most loosely.", "At 600 K its phonons are strongly damped. Heat then also shifts their frequencies, which is left out, and can change the value by a third or more. The widths and the four-phonon share may be too high, and the conductivity too low, since the crystal has stiff bonds, with phonons up to 3416 cm⁻¹, and where such bonds swing, as in a molecular ion, this method can overstate four-phonon scattering. Hydrogen's zero-point motion is large, and its effect on the force constants is left out. In our test, r²SCAN gave LiH 1.5 times its measured conductivity, and NaH 3 times a pressed pellet's.", "A separate calculation of its harmonic spectrum, by frozen waves, found no imaginary mode at its own wavevectors.", "The remaining notes are on the crystal's structure and ground state.", "Its volume ends 6% smaller than in the measured structure from which it began. The calculation leaves out thermal and zero-point expansion."]}, "run_times": {"this_property": ["Drawing of randomly displaced supercells: 4 s on 4 vCPUs (AMD EPYC).", "r²SCAN+rVV10 single point, 74 runs: from 6 s (190 atoms, 2 k-points) to 50 s (190 atoms, 4 k-points) on 16 vCPUs (Intel Xeon), summing to 17 min.", "r²SCAN DFPT permittivity and Born charges with their ground state (38 atoms, 40 k-points, further k-points of its own for the field's response): 19 s on 16 vCPUs (Intel Xeon).", "phono3py and FourPhonon, phonon Boltzmann transport with three-phonon scattering and randomly sampled four-phonon processes, after a fit of force constants to given forces (38 atoms, 135 three-phonon q-points): 16 min on 16 vCPUs (AMD EPYC).", "Together these used 8.8 vCPU-hours."]}}